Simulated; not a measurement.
{"formula": "Ru2TiSn", "space_group": "Fm-3m", "property": "relaxed structure and ground state", "method": {"name": "optB86b-vdW", "program": "VASP 6.6.1", "in_general": "The crystal is relaxed with density functional theory in VASP, a plane-wave PAW code, using optB86b-vdW, a nonlocal van der Waals functional, with spin. DFT starts from a learned potential's guess (PET-MAD or PET-OMat) where that lies near the starting structure, and from the starting structure too where the guess goes far. A few collinear magnetic orders are tried wherever a moment survives, and the relaxation keeps the starting symmetry unless such an order lowers it. All this is at 0 K, for perfectly ordered crystals, without zero-point energy, spin–orbit coupling or a Hubbard U. VASP gives the energies, forces and stresses, and our own optimiser moves the atoms and the cell, with the stress corrected for the finite cutoff."}, "structure": {"cell": {"a": 6.254}, "sites": [["Ru", "8c", 0.25, 0.25, 0.25], ["Ti", "4a", 0, 0, 0], ["Sn", "4b", 0.5, 0.5, 0.5]], "relaxed_in": "optB86b-vdW", "starting_structure": "a calculated one from the Materials Cloud three-dimensional crystals database, as copied in the data set Massive Atomic Diversity", "before_relaxation": {"space_group": "Fm-3m", "cell": {"a": 6.216}, "sites": [["Ru", "8c", 0.25, 0.25, 0.25], ["Ti", "4a", 0, 0, 0], ["Sn", "4b", 0.5, 0.5, 0.5]]}}, "values": {"volume_Å3_per_atom": 15.29, "density_g_per_cm3": 10.01, "formation_energy_eV_per_atom": -0.571, "band_gap_eV": 0.0, "magnetic_order": "none"}, "notes_on_the_results": {"notes": ["Relaxed Ru₂TiSn: space group Fm-3m, 4 atoms in the primitive cell, 15.29 Å³ per atom, 10.01 g/cm³", "Neighbours: Ru has 4 Ti at 2.71 Å, 4 Sn at 2.71 Å and 6 Ru at 3.13 Å. Ti has 8 Ru at 2.71 Å and 6 Sn at 3.13 Å. Sn has 8 Ru at 2.71 Å and 6 Ti at 3.13 Å.", "Formation energy: −0.571 eV per atom, from hcp Ru (space group P6_3/mmc), ω-Ti (space group P6/mmm; optB86b-vdW puts this form 11 meV per atom lower than hcp Ti) and white Sn (space group I4_1/amd; optB86b-vdW puts this form 23 meV per atom lower than grey Sn).", "Magnetism: no moments. No lower state came from starting with parallel spins.", "Band gap (optB86b-vdW): none, as the valence and conduction bands overlap, by at least 0.05 eV. The density of states at the Fermi level, averaged over about 0.1 eV, is 0.04 per eV per atom."]}, "run_times": {"this_calculation": ["VASP, optB86b-vdW single point, 3 runs (4 atoms, light settings): from 23 s (4×4×4 k-mesh, spin-polarised) to 28 s (7×7×7 k-mesh, spin-polarised) on 16 vCPUs, summing to 78 s.", "The learned potential PET-OMat, finite-difference Hessian to precondition DFT's relaxation, 2 runs (4 atoms): 7 s each on 4 vCPUs (Intel Xeon).", "VASP, optB86b-vdW relaxation, 2 runs (4 atoms, 3 steps): 91 s (7×7×7 k-mesh) and 2.1 min (12×12×12 k-mesh) on 16 vCPUs.", "VASP, optB86b-vdW single point with band energies (4 atoms, 9×9×9 k-mesh, bands at 311 k-points): 81 s on 16 vCPUs (AMD EPYC).", "Together these used 1.7 vCPU-hours."]}}